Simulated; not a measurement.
{"formula": "Na3UGe2Se6", "space_group": "C2/m", "property": "refractive index and optical absorption", "method": {"name": "r²SCAN+rVV10 by independent particles, moved to HSE06's gap, without excitons, local fields, phonons or spin–orbit coupling", "program": "dft", "known_error": "We have no test on magnets, and in our tests on 54 other crystals with direct gaps over 1.2 eV, it missed the refractive index measured below the gap by 3% on average."}, "notes": ["In a magnet one shift for all transitions is crude, and those within an ion's own shell, which colour many such crystals, are missing. With uranium, spin–orbit coupling could lower the edge by anything from almost nothing to about 1.2 eV, and no value from this spectrum is corrected for that. If p, d or f levels of uranium form a band edge, spin–orbit coupling mixes them, which can brighten a weak or forbidden transition, though not one that parity forbids, and can shrink the spread between polarisations. r²SCAN+rVV10 misplaces the f levels of uranium, so the transitions from or to them are unreliable.", "Spin–orbit coupling, which is left out, splits a partly filled f shell, and may change the gap and this spectrum markedly.", "The onsets share the error of HSE06's gap. We have no test on such magnets, and in our tests on four magnetic dioxides of actinides HSE06 missed the measured gap by 0.3 eV on average.", "The remaining notes are on the crystal's structure and ground state.", "A partly filled 5f shell has several states in r²SCAN, and a calculation can end in one that is up to 0.1 eV per atom above the lowest, with another gap and another ranking of the magnetic orders.", "The ground state's moments on uranium are the spins alone, without the orbital moments that spin–orbit coupling brings. The real moments on uranium, and their order, may be quite different, or they may vanish.", "r²SCAN puts the filled 5f levels of uranium too high and the empty ones too low, so the real gap may be much wider than r²SCAN's.", "r²SCAN+rVV10 can choose the wrong magnetic order, or give one to a crystal that really has none."], "caution": "Some of these results are doubtful; see the notes after them.", "values": {"refractive_index_at_long_wavelengths": 2.93, "electronic_permittivity": 8.57, "refractive_index_at_589_nm": 3.35, "refractive_index_at_589_nm_by_polarisation": {"perpendicular to the ab plane": 2.87, "at 11° from b": 3.54, "at 11° from a": 3.58}, "birefringence_at_long_wavelengths": 0.471, "birefringence_at_589_nm": 0.71, "abbe_number": null, "onset_of_direct_absorption_at_1_per_μm_eV": 1.64, "onset_above_band_gap_eV": 0.16, "onset_of_direct_absorption_at_10_per_μm_eV": 2.26, "direct_absorption_at_589_nm_per_μm": 8.0, "efficiency_of_an_ideal_solar_cell_0.5_μm_thick_by_direct_absorption_percent": 26.7}, "structure": {"cell": {"a": 7.078, "b": 12.259, "c": 7.118, "beta": 109.33}, "sites": [["Na", "2a", 0, 0, 0], ["Na", "4g", 0, 0.3289, 0], ["U", "2d", 0, 0.5, 0.5], ["Ge", "4h", 0, 0.1653, 0.5], ["Se", "4i", 0.2483, 0, 0.7244], ["Se", "8j", 0.2382, 0.3368, 0.7247]], "relaxed_in": "r²SCAN+rVV10", "starting_structure": "a calculated one from the Alexandria database"}, "ground_state": {"method": "r²SCAN+rVV10", "program": "dft", "energy_above_hull_meV_per_atom": 33, "magnetic_order": "antiferromagnetic"}, "notes_on_the_results": {"notes": ["Every transition is moved up by 0.54 eV, which makes the least direct gap 1.56 eV, as in HSE06. The band gap in HSE06 is 1.48 eV, and without phonons nothing is absorbed between the two.", "The transition across r²SCAN+rVV10's least direct gap is forbidden or nearly so: its Kane energy 2|p|²/m is under 0.01 eV. The first transition at that point whose mean Kane energy is 1 eV or more lies 1.94 eV higher.", "Some polarisation reaches 1 per μm at 1.61 eV, and at 1.82 eV all of them do, a spread of 0.21 eV. The first polarisation lies at 40° from a and the last perpendicular to the ab plane, 84° apart.", "Up to 9 eV, the mean ε₂, smoothed by 0.1 eV, has peaks of 12 at 3.9 eV, 15 at 5.0 eV and 5.6 at 7.9 eV.", "Light of 589 nm lies above the direct gap, so the index there is the real part of a complex one, which we haven't tested and which can change fast with the wavelength. The mean index rises by 0.0663 from 656 to 486 nm, for an Abbe number of 35.4, which doesn't count, since the crystal absorbs at or near those wavelengths.", "Sunlight (AM1.5G) offers 29.8 mA/cm² above the band gap of 1.48 eV, of which a film 500 nm thick on a mirror, with no reflection at its front, absorbs 24.7 by direct transitions. With only the radiative loss of a perfect absorber with that gap, a film's efficiency would be 26.7%."]}, "run_times": {"this_property": ["HSE06 single point with band energies, 2 runs (24 atoms, 18 k-points, bands at 7 k-points, spin-polarised): 21 to 35 min each on 32 vCPUs (Intel Xeon).", "PBEsol+U single point, 2 runs (24 atoms, 4 k-points, spin-polarised): 26 s to 7.0 min each on 4 vCPUs (Intel Xeon).", "PBEsol+U search for the lowest filling of the orbitals (24 atoms, 4 k-points, spin-polarised, light settings): 10 min on 4 vCPUs (Intel Xeon).", "r²SCAN+rVV10 single point with independent-particle optics, 2 runs (24 atoms, 96 k-points, spin-polarised): 2.2 min (1 k-point for the optics, 60 empty bands) and 76 min (131 empty bands, k·p interpolation between the k-points) on 16 vCPUs.", "Together these used 52 vCPU-hours."]}}